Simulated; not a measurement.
{"property": "capture of carriers at a defect's level", "host": "wurtzite GaN", "formula": "GaN", "space_group": "P6_3mc", "defect": "Ca on a site of Ga next to Li on a site of Ga", "symbol": "Ca_Ga–Li_Ga", "level": "(+1/0)", "series": ["Capture at the levels of Ca_Ga–Li_Ga in wurtzite GaN", "Capture at the (+1/0) level of Ca_Ga in wurtzite GaN, alone and with a neighbouring defect", "Capture at the (+1/0) level of Li_Ga in wurtzite GaN, alone and with a neighbouring defect"], "method": "Every value is calculated by DFT, and not measured, in our plane-wave PAW DFT code. Each is under its method's name: the screened hybrid HSE06; DD-r²SCAN, which is r²SCAN with a share of 1/ε∞ = 0.184 of unscreened exact exchange; the middle-range hybrid HISS; or plain r²SCAN, whose gap is too narrow. The cell has 156 sites, on r²SCAN's lattice, with one mean-value k-point and smooth cutoffs centred on 480 eV (HSE06 and HISS) and 510 eV (DD-r²SCAN and r²SCAN). Each charge's start came from a search of many sites, shapes and spins in r²SCAN and HSE06, on an earlier build. HSE06 relaxed those starts. To find two states that a downhill path joins, one charge's structure is then given the other charge and relaxed. Each method relaxed both states at those spins, and followed each along the line through the minima, with closed shells kept unpolarised. Lower electronic states were searched for at both minima's structures, and not at the other points. The points take a looser SCF tolerance than the default, which moved a test's energy by under 0.2 meV. Where the carrier leaves its orbital on the defect, the difference of the two curves is extended as a straight line. Levels have Kumagai and Oba's correction (Phys. Rev. B 89, 195205), and count from that method's own band edges. The ions beyond the cell are added, as a second vibration that a point charge displaces, to the relaxation energies, Huang–Rhys factors, light, barriers and cross-sections. Cross-sections follow Alkauskas, Yan and Van de Walle (Phys. Rev. B 90, 075202), on each method's anharmonic curves. All take HSE06's electron–phonon coupling with the bands within 26 meV of the edge, uncorrected for the cell's charge, and a point charge's Sommerfeld factor at HSE06's harmonic mean mass. That analysis is by our own code. There is no spin–orbit coupling, dispersion term, vibrational entropy or narrowing of the gap by vibrations.", "lab_check": {"result": "This kind missed most of the marks that were set before it was compared with measurements. Only its levels passed. The figures are HSE06's, mostly for Si, Ge and GaN, and no gate oxide or silicon nitride was checked.", "levels": "Passed in HSE06 and DD-r²SCAN, and missed in the other two. 55 of 57 were found, and missed by 0.13 eV on average (10% of the gap), and by up to 0.67. DD-r²SCAN's missed by 0.13, HISS's by 0.18 and r²SCAN's by 0.28. Differences within a host missed by 0.14 eV, which is 90% of their mean size, though those over 0.2 eV had the right sign in 93% of pairs. The only three in oxides (Ga₂O₃ and ZnO) were all about 0.4 eV too shallow (34 to 71% of their depth). HSE06's gaps of GaN and AlN are 8% too narrow, and the other hybrids' 5 to 16% too wide. Oxides' gaps may be further off.", "relaxation_energies": "Missed. 20 were too large by 0.17 eV on average (53% of the measured mean), as an offset and not a factor, and the other hybrids' were larger still. In GaN about 0.07 eV of that comes from how the measured ones are defined. Changes within a host were good to 28%, and those over 0.1 eV had the right sign in 96% of pairs. Ten phonon energies were 37% too low, largely as they leave out the ions beyond the cell.", "light": "Missed. All 16 energies were too low, by 0.45 eV on average (17%; DD-r²SCAN's missed by 12% and HISS's by 11%) and by up to 1.3 in ZnO, though changes over 0.2 eV within a host all had the right sign. Ten widths in GaN were within 11% on average, but their order was unreliable.", "cross_sections": "Missed badly. 30 of 44 got a value. The 16 that release under three times their relaxation energy were off by a median factor of 10, and by up to 10⁵. The other 14 were off by a median factor of about 6,000, and by up to 10¹⁰ or more, nearly all too low, as were all 7 at attractive centres.", "barriers": "Missed. The cross-sections' own had a value for only 11, which missed by 0.02 eV on average, or as much as their size. Of the 16 classical barriers on the curves, 8 were under 0.1 eV, and the rest were 0.12 to 2.3 eV. So a high barrier or a small cross-section here doesn't show that the real capture is slow."}, "known_error": "A random sample, of 69 levels of 25 defects, was repeated in HSE06 in a cell about twice as large, at one k-point. In gaps over 2 eV the levels moved by 0.3% of the gap on average, the relaxation energies by 1.5% of their mean and the barriers by 5% of theirs. In narrower gaps those were 1.3%, 7% and 27%, the last mostly in a few cases. Cross-sections typically moved under twofold, but at worst by over 10⁵ (in Ge). By the later, fuller set of those repeats, about one in nine distances between the minima, and one in seven Huang–Rhys factors, moved by 10% or more. Searching 26 crossings in all coordinates changed their barriers by about 20% of their mean, and lowered 5 by over 0.1 eV. In a small cell, VASP's HSE06 repeated 172 sums of the two relaxation energies to 0.3% of their mean in the wider gaps, and to 0.5% in the narrower. In one more it ended in another electronic state, and was 55% higher. A barrier that rests on an extended curve is rough. Searching 61 defects again, with three times the random moves, found a lower state at 7 of their 183 stable charges (4%).", "definitions": "Q is the mass-weighted distance along the straight line from the higher charge's minimum (x = 0) to the lower's (x = 1). A charge's relaxation energy is its energy at the other's structure above its own minimum. Its phonon energy is from the cell's curvature along Q about that minimum, and its Huang–Rhys factor counts the phonons in its relaxation. A barrier on the curves is the least classical energy at which the two states meet, with the carrier at its band's edge. Tunnelling or a crossing off the line can make a real activation energy far lower, and a repulsive centre's field adds to it. Marcus's is (released − λ)²/4λ, for the mean relaxation energy λ, where the two are within twofold. A capture is inverted if it releases more than the final charge's relaxation energy. Light's energies are vertical ones, between the level and that band's edge. They're given where they lie in the gap and both charges keep the carrier on the defect, and don't show that it glows. A width is at half height, for a Gaussian. It takes one vibration along the line for all those in the cell, and so is narrower than they would give wherever soft and stiff ones both take part. A cross-section is for direct capture by many phonons alone, into one final structure, and is the coefficient over √(3kT/m), with the density-of-states mass. It leaves out capture through excited or hydrogen-like states, other vibrations, Auger capture and light, so a real one can be far larger. The carrier is taken to be in its band, though many oxides trap holes by themselves. A host's atom between the sites, with an empty site beside it, has sometimes just swung aside by about 1 Å, with its bonds whole. A small v is a vacancy.", "notes_with_values_in_HSE06_unless_they_name_another_method": ["Some of these results are doubtful; see the notes after them."], "band_gap_eV": {"HSE06": 3.21, "DD-r²SCAN": 3.69, "HISS": 4.06, "r²SCAN": 2.36}, "level_above_valence_band_eV": {"HSE06": 0.11, "DD-r²SCAN": 0.39, "HISS": 0.47}, "distance_between_the_minima_u½Å": {"HSE06": 1.76, "DD-r²SCAN": 1.82, "HISS": 1.89}, "longest_move_of_an_atom_Å": {"HSE06": 0.14, "DD-r²SCAN": 0.14, "HISS": 0.13}, "part_of_each_relaxation_energy_from_ions_beyond_the_cell_eV": 0.14, "states": [{"charge": 1, "net_spin_μB": 2, "structure_in_HSE06": "One N lies between the sites, with 1 N at 1.36 Å, 1 Li at 1.96 Å and 2 Ga at 2.02 Å. One Ca lies 0.46 Å from a 4-fold site of Ga, with 4 N at 2.21 to 2.47 Å. One Li lies 0.41 Å from a 4-fold site of Ga, with 4 N at 1.88 to 2.08 Å. A 4-fold site of N is empty, 1.03 Å from the N, 4.45 Å from the Ca and 2.00 Å from the Li.", "relaxation_is_a_rough_one_from_an_extended_curve_in": "HSE06 and DD-r²SCAN", "relaxation_energy_eV": {"HSE06": 0.53, "DD-r²SCAN": 0.61, "HISS": 0.7}, "phonon_energy_meV": {"HSE06": 33, "DD-r²SCAN": 35, "HISS": 37}, "Huang_Rhys_factor": {"HSE06": 13.0, "DD-r²SCAN": 15.0, "HISS": 17.0}}, {"charge": 0, "net_spin_μB": 1, "structure_in_HSE06": "One N lies between the sites, with 1 N at 1.36 Å, 1 Li at 1.97 Å and 2 Ga at 2.02 Å. One Ca lies 0.42 Å from a 4-fold site of Ga, with 4 N at 2.23 to 2.52 Å. One Li lies 0.39 Å from a 4-fold site of Ga, with 4 N at 1.88 to 2.07 Å. A 4-fold site of N is empty, 1.02 Å from the N, 4.50 Å from the Ca and 2.04 Å from the Li.", "relaxation_energy_eV": {"HSE06": 0.66, "DD-r²SCAN": 0.7, "HISS": 0.79}, "phonon_energy_meV": {"HSE06": 38, "DD-r²SCAN": 39, "HISS": 40}, "Huang_Rhys_factor": {"HSE06": 15.0, "DD-r²SCAN": 16.0, "HISS": 18.0}}], "electron_capture": {"reaction": "Ca_Ga–Li_Ga(+1) + e⁻ → Ca_Ga–Li_Ga(0)", "centre": "attractive", "energy_released_eV": {"HSE06": 3.11, "DD-r²SCAN": 3.3, "HISS": 3.59}, "barrier_rests_on_an_extended_curve_in": "HSE06, DD-r²SCAN and HISS", "Marcus's_barrier_eV": {"HSE06": "over 2.5", "DD-r²SCAN": "over 2.5", "HISS": "over 2.5"}, "emitted_light_eV": {"HSE06": 2.45, "DD-r²SCAN": 2.6, "HISS": 2.8}, "its_width_at_0_K_eV": {"HSE06": 0.43, "DD-r²SCAN": 0.44, "HISS": 0.46}, "doubts_on_the_cross_section": "In HSE06 the capture releases over three times its relaxation energy, where one vibration gives far too little, and other routes usually take over. The coupling along the line is very weak, as it is where symmetry forbids it, so other vibrations, or a band just past the edge, may carry the capture. An attractive centre often captures much faster through its hydrogen-like states.", "direct_multiphonon_cross_section_at_300_K_cm²": {"HSE06": "under 1e-24", "DD-r²SCAN": "under 1e-24", "HISS": "under 1e-24"}, "in_HSE06": {"coupling_eV_per_u½Å": 0.0022, "coupling_taken_at": "Ca_Ga–Li_Ga(+1)", "Sommerfeld_factor_at_300_K": 7.4}}, "hole_capture": {"reaction": "Ca_Ga–Li_Ga(0) + h⁺ → Ca_Ga–Li_Ga(+1)", "centre": "neutral", "energy_released_eV": {"HSE06": 0.11, "DD-r²SCAN": 0.39, "HISS": 0.47}, "barrier_rests_on_an_extended_curve_in": "HSE06 and DD-r²SCAN", "barrier_on_the_curves_eV": {"HSE06": 0.09, "DD-r²SCAN": 0.02, "HISS": 0.02}, "Marcus's_barrier_eV": {"HSE06": 0.1, "DD-r²SCAN": 0.03, "HISS": 0.03}, "absorbed_light_that_frees_the_carrier_eV": {"HSE06": 0.76, "DD-r²SCAN": 1.09, "HISS": 1.26}, "direct_multiphonon_cross_section_at_300_K_cm²": {"HSE06": 5.2e-17, "DD-r²SCAN": 8.6e-16, "HISS": 9e-16}, "its_range_among_the_hybrids_in_decades": 1.2, "in_HSE06": {"coupling_eV_per_u½Å": 0.014, "coupling_taken_at": "Ca_Ga–Li_Ga(+1)", "Sommerfeld_factor_at_300_K": 1.0, "coefficient_at_300_K_cm³_per_s": 5.2e-10, "cross_section_cm²": {"150 K": 2.1e-17, "450 K": 8.1e-17}, "its_activation_energy_near_300_K_eV": 0.03}}, "agreement_between_methods": {"the_level_lies": {"in the gap's lower half": "HSE06, DD-r²SCAN and HISS"}, "the_lower_barrier_on_the_curves_is": {"the hole's": "HSE06, DD-r²SCAN and HISS"}, "the_electron's_capture_is": {"inverted": "HSE06, DD-r²SCAN and HISS"}, "the_hole's_capture_is": {"not inverted": "HSE06, DD-r²SCAN and HISS"}, "range_of_λ_among_the_hybrids_as_percent_of_its_mean": 23}, "atoms_in_HSE06": {"orbital_that_takes_the_carrier": "By Löwdin's projections at x = 0.5 and one k-point, which can make like atoms differ, it has 55% on N7 (mostly p), 8% on N9 (mostly p), 6% on N10 (mostly p) and 6% on N11 (mostly p), and 20% on the half of the atoms that is furthest from the defect.", "bonds_and_near_distances_that_change_most_Å_from_+1_to_0": ["N7–Ca1 2.400 → 2.258", "Ga4–N7 1.985 → 1.909", "N7–Ga5 1.967 → 1.902", "N7–Ga6 1.954 → 1.894", "N2–Ca1 2.472 → 2.517", "Ga4–N8 1.949 → 1.988"], "columns": "atom | place at x = 0, in Å from the defect's middle | move to x = 1, in Å | moments at x = 0 and 1, in μB | Bader charges likewise", "nearest_atoms": ["N1 | 0.74 -0.78 -0.53 | 0.00 0.01 0.00 | 0.40 0.39 | -0.91 -0.91", "Ca1 | -2.69 0.39 0.24 | -0.05 0.00 -0.01 | 0.08 0.02 | 1.51 1.49", "Li1 | 0.29 0.80 0.56 | -0.04 0.00 0.01 | 0.03 0.03 | 0.86 0.86", "N2 | -0.62 -0.74 -0.51 | 0.00 0.00 0.00 | 0.35 0.36 | -0.95 -0.95", "N3 | 0.06 2.45 -0.31 | 0.00 0.00 0.00 | 0.01 0.01 | -1.76 -1.76", "N4 | 0.07 0.52 2.41 | 0.00 0.00 0.02 | 0.00 0.01 | -1.75 -1.76", "Ga1 | 1.56 -2.37 0.39 | 0.00 0.00 0.00 | 0.02 0.02 | 1.67 1.66", "Ga2 | 1.56 -0.41 -2.34 | 0.00 0.00 0.00 | 0.02 0.02 | 1.67 1.67", "N5 | -3.08 2.50 -0.29 | 0.00 0.03 -0.02 | 0.01 0.00 | -1.73 -1.73", "N6 | -4.74 -0.46 -0.27 | -0.04 -0.02 -0.04 | 0.01 0.00 | -1.73 -1.73", "Ga3 | 3.55 0.70 0.50 | -0.01 0.00 0.01 | 0.01 0.01 | 1.59 1.58", "N7 | -3.10 0.50 2.60 | 0.02 -0.01 -0.14 | 0.65 0.00 | -1.33 -1.73", "Ga4 | -1.41 -0.45 3.03 | -0.08 0.06 -0.01 | 0.02 0.00 | 1.66 1.67", "Ga5 | -3.11 2.43 2.98 | 0.01 -0.10 -0.02 | 0.02 0.00 | 1.69 1.69", "Ga6 | -4.77 -0.45 2.99 | 0.09 0.05 -0.02 | 0.02 0.00 | 1.69 1.69", "N8 | -1.51 -2.25 2.31 | 0.00 0.00 0.01 | 0.00 0.00 | -1.68 -1.68", "N9 | -1.52 -0.42 4.96 | 0.01 -0.01 0.02 | 0.06 0.00 | -1.66 -1.69", "N10 | -3.11 2.35 4.93 | 0.00 0.01 0.01 | 0.05 0.00 | -1.66 -1.69", "N11 | -4.71 -0.42 4.93 | 0.00 0.00 0.00 | 0.04 0.00 | -1.67 -1.69"]}, "curves_in_HSE06": {"columns": "x | Q in u½Å | the cell's energy in eV above its own minimum, of Ca_Ga–Li_Ga(+1) | of Ca_Ga–Li_Ga(0). Brackets mark a point that the curve leaves out, as one charge's electrons are changing their state there or before it, and a dash one that wasn't obtained.", "points": ["-2.49 | -4.37 | 2.589 | –", "-1.81 | -3.19 | 1.394 | (3.470)", "-1.19 | -2.09 | 0.601 | 2.317", "-0.61 | -1.06 | 0.155 | 1.287", "0.00 | 0.00 | 0.000 | 0.514", "0.25 | 0.44 | 0.025 | 0.293", "0.50 | 0.88 | 0.091 | 0.132", "0.75 | 1.32 | (0.171) | 0.033", "1.00 | 1.76 | (0.220) | 0.000", "1.51 | 2.66 | (0.385) | 0.145", "2.04 | 3.59 | – | 0.608", "2.57 | 4.51 | – | 1.408", "3.11 | 5.47 | – | 2.609"]}, "host_crystal": {"primitive_cell_Å": ["3.1839 0.0000 0.0000", "-1.5920 2.7574 0.0000", "0.0000 0.0000 5.1846"], "supercell_matrix": [[3, -1, 1], [-2, -3, 2], [1, -2, -2]], "nearest_image_Å": 12.6, "means_over_directions_in_r²SCAN": {"optical_permittivity": 5.43, "static_permittivity": 9.95, "mean_longitudinal_optical_phonon_meV": 91}, "masses_of_one_band_and_valley_in_HSE06": {"electron": {"density_of_states": 0.2, "harmonic_mean": 0.2}, "hole": {"density_of_states": 1.4, "harmonic_mean": 0.51}}}, "notes_on_the_results": {"notes_with_values_in_HSE06_unless_they_name_another_method": ["The search for starts, in HSE06 or r²SCAN, met a state well under its own lowest Ca_Ga–Li_Ga(+1), at this charge or another, in which the host had rearranged further or another defect had formed. That state wasn't taken as a start.", "In r²SCAN a carrier spread over the cell on relaxing, so there are no values."]}, "run_times": ["HSE06 relaxation and search for lower electronic states in our DFT code, 3 runs (156 atoms): 24 to 31 s each on one H100.", "HSE06 in our DFT code: both charges' relaxations, the points of both curves, and the searches for lower electronic states (156 atoms): 230 s on one H100.", "HSE06 relaxation of the perfect supercell, and band edges in the primitive cell, in our DFT code (156 atoms): 19 s on one H200.", "HSE06 electron–phonon couplings with the band edges in our DFT code (156 atoms): 97 s on one H100.", "DD-r²SCAN in our DFT code: both charges' relaxations, the points of both curves, and the searches for lower electronic states (156 atoms): 292 s on one H100.", "DD-r²SCAN relaxation of the perfect supercell, and band edges in the primitive cell, in our DFT code (156 atoms): 17 s on one H200.", "HISS in our DFT code: both charges' relaxations, the points of both curves, and the searches for lower electronic states (156 atoms): 279 s on one H100.", "HISS relaxation of the perfect supercell, and band edges in the primitive cell, in our DFT code (156 atoms): 28 s on one H200.", "r²SCAN in our DFT code: both charges' relaxations, the points of both curves, and the searches for lower electronic states (156 atoms): 1,092 s on 32 vCPUs (Intel Xeon 6975P-C).", "r²SCAN relaxation of the perfect supercell, and band edges in the primitive cell, in our DFT code (156 atoms): 12 s on one H200."]}